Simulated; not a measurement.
{"series": "Hf on Ti in cubic SrTiO₃", "what_changes": "the dopant's concentration, and with it the shape of its ordered array", "about": "These values are gathered from the members' own records, and the series may have further members that aren't given here. A pair of members is compared in the methods that have both. The methods disagree on it if two put it in opposite orders, each by more than any stated margin, and it's otherwise too close to tell if one is within that margin. Signs are counted likewise. A percentage is null where the mean size is within the margin. Agreement between methods doesn't show that they're right.", "quantities": [{"quantity": "free electrons for each dopant, with holes negative", "methods_and_checks": ["Plane-wave PAW calculations in VASP 6.6.1 (our patched build) of ordered supercells with the undoped lattice, on r²SCAN's structures (with rVV10 in a layered host), with no spin–orbit coupling. Our own script unfolds their bands onto the host's."], "members": [{"member": "3.7% of the Ti sites (6.2×10²⁰ cm⁻³)", "note": "Some starts went lower by distorting the host throughout the cell, and those forms weren't taken.", "r²SCAN": 0.0, "TASK": 0.0, "LAK": 0.0}, {"member": "6.25% of the Ti sites (1.0×10²¹ cm⁻³)", "note": "Some starts went lower by distorting the host throughout the cell, and those forms weren't taken.", "HSE06": 0.0, "r²SCAN": 0.0, "TASK": 0.0, "LAK": 0.0}, {"member": "12.5% of the Ti sites (2.1×10²¹ cm⁻³)", "note": "Some starts went lower by distorting the host throughout the cell, and those forms weren't taken.", "HSE06": 0.0, "r²SCAN": 0.0, "TASK": 0.0, "LAK": 0.0}], "agreement": {"margin": 0.15, "all methods": {"on_each_member's_sign": {"agree": 0, "disagree": 0, "too_close_to_tell": 3}, "on_each_pair's_order": {"agree": 0, "disagree": 0, "too_close_to_tell": 3}}, "TASK against r²SCAN": {"on_each_member's_sign": {"agree": 0, "disagree": 0, "too_close_to_tell": 3}, "on_each_pair's_order": {"agree": 0, "disagree": 0, "too_close_to_tell": 3}, "mean_difference": 0.0, "mean_absolute_difference_as_percent_of_the_mean_size": null, "mean_absolute_difference_in_changes_between_members_as_percent_of_their_mean_size": null}, "LAK against r²SCAN": {"on_each_member's_sign": {"agree": 0, "disagree": 0, "too_close_to_tell": 3}, "on_each_pair's_order": {"agree": 0, "disagree": 0, "too_close_to_tell": 3}, "mean_difference": 0.0, "mean_absolute_difference_as_percent_of_the_mean_size": null, "mean_absolute_difference_in_changes_between_members_as_percent_of_their_mean_size": null}, "HSE06 against r²SCAN": {"on_each_member's_sign": {"agree": 0, "disagree": 0, "too_close_to_tell": 2}, "on_each_pair's_order": {"agree": 0, "disagree": 0, "too_close_to_tell": 1}, "mean_difference": 0.0, "mean_absolute_difference_as_percent_of_the_mean_size": null, "mean_absolute_difference_in_changes_between_members_as_percent_of_their_mean_size": null}}}, {"quantity": "the gap between the cell's own filled and empty bands, at the undoped lattice, in eV", "methods_and_checks": ["Plane-wave PAW calculations in VASP 6.6.1 (our patched build) of ordered supercells with the undoped lattice, on r²SCAN's structures (with rVV10 in a layered host), with no spin–orbit coupling. Our own script unfolds their bands onto the host's. It's over the k-points that were run, and counts the dopant's own bands. It's negative where they overlap, and isn't given where the carriers are clearly free or a band is partly filled."], "members": [{"member": "3.7% of the Ti sites (6.2×10²⁰ cm⁻³)", "note": "Some starts went lower by distorting the host throughout the cell, and those forms weren't taken.", "r²SCAN": 2.313, "TASK": 2.738, "LAK": 2.523}, {"member": "6.25% of the Ti sites (1.0×10²¹ cm⁻³)", "note": "Some starts went lower by distorting the host throughout the cell, and those forms weren't taken.", "HSE06": 3.376, "r²SCAN": 2.341, "TASK": 2.769, "LAK": 2.557}, {"member": "12.5% of the Ti sites (2.1×10²¹ cm⁻³)", "note": "Some starts went lower by distorting the host throughout the cell, and those forms weren't taken.", "HSE06": 3.423, "r²SCAN": 2.38, "TASK": 2.808, "LAK": 2.59}], "agreement": {"margin": 0.01, "all methods": {"on_each_member's_sign": {"agree": 3, "disagree": 0}, "on_each_pair's_order": {"agree": 3, "disagree": 0}}, "TASK against r²SCAN": {"on_each_member's_sign": {"agree": 3, "disagree": 0}, "on_each_pair's_order": {"agree": 3, "disagree": 0}, "mean_difference": 0.427, "mean_absolute_difference_as_percent_of_the_mean_size": 18.2, "mean_absolute_difference_in_changes_between_members_as_percent_of_their_mean_size": 4.5}, "LAK against r²SCAN": {"on_each_member's_sign": {"agree": 3, "disagree": 0}, "on_each_pair's_order": {"agree": 3, "disagree": 0}, "mean_difference": 0.212, "mean_absolute_difference_as_percent_of_the_mean_size": 9.0, "mean_absolute_difference_in_changes_between_members_as_percent_of_their_mean_size": 9.0}, "HSE06 against r²SCAN": {"on_each_member's_sign": {"agree": 2, "disagree": 0}, "on_each_pair's_order": {"agree": 1, "disagree": 0}, "mean_difference": 1.04, "mean_absolute_difference_as_percent_of_the_mean_size": 44.0, "mean_absolute_difference_in_changes_between_members_as_percent_of_their_mean_size": 20.5}}}, {"quantity": "the change in the gap between the host's band edges, at the undoped lattice, in eV", "methods_and_checks": ["Plane-wave PAW calculations in VASP 6.6.1 (our patched build) of ordered supercells with the undoped lattice, on r²SCAN's structures (with rVV10 in a layered host), with no spin–orbit coupling. Our own script unfolds their bands onto the host's. None of these functionals has the carriers' dynamical screening, which narrows a real doped crystal's gap, and only the hybrid has part of their exchange. The gap's narrowing by carriers missed our check: for Si in β-Ga₂O₃ and Zn in GaAs, HSE06 gave only about 12% of that inferred from measurements, and the meta-GGAs about 5%. For 11 isovalent dopants in tetrahedral hosts and In₂O₃, HSE06's change of gap, with the lattice free, always had the measured sign, and a median error of 0.02 eV, or 18% (15 to 34% in the meta-GGAs). It missed our check on the differences between one host's dopants. The array's shape matters. For 147 dopants in two shapes of cell, scaled to one concentration, r²SCAN's change of gap differed by a median of 0.012 eV (28% of it), and for one in ten by over 0.04 eV, or more than its own size. The edges are the host's own, at R and at Γ, and each is the mean of any states that the dopant splits, at one k-point of the cell. Its own states, a split-off one or another valley may lie further into the gap."], "members": [{"member": "3.7% of the Ti sites (6.2×10²⁰ cm⁻³)", "note": "Some starts went lower by distorting the host throughout the cell, and those forms weren't taken.", "r²SCAN": 0.034, "TASK": 0.035, "LAK": 0.036}, {"member": "6.25% of the Ti sites (1.0×10²¹ cm⁻³)", "note": "Some starts went lower by distorting the host throughout the cell, and those forms weren't taken.", "HSE06": 0.07, "r²SCAN": 0.063, "TASK": 0.065, "LAK": 0.065}, {"member": "12.5% of the Ti sites (2.1×10²¹ cm⁻³)", "note": "Some starts went lower by distorting the host throughout the cell, and those forms weren't taken.", "HSE06": 0.117, "r²SCAN": 0.102, "TASK": 0.105, "LAK": 0.104}], "agreement": {"margin": 0.01, "all methods": {"on_each_member's_sign": {"agree": 3, "disagree": 0}, "on_each_pair's_order": {"agree": 3, "disagree": 0}}, "TASK against r²SCAN": {"on_each_member's_sign": {"agree": 3, "disagree": 0}, "on_each_pair's_order": {"agree": 3, "disagree": 0}, "mean_difference": 0.002, "mean_absolute_difference_as_percent_of_the_mean_size": 3.0, "mean_absolute_difference_in_changes_between_members_as_percent_of_their_mean_size": 2.9}, "LAK against r²SCAN": {"on_each_member's_sign": {"agree": 3, "disagree": 0}, "on_each_pair's_order": {"agree": 3, "disagree": 0}, "mean_difference": 0.002, "mean_absolute_difference_as_percent_of_the_mean_size": 3.0, "mean_absolute_difference_in_changes_between_members_as_percent_of_their_mean_size": 0.0}, "HSE06 against r²SCAN": {"on_each_member's_sign": {"agree": 2, "disagree": 0}, "on_each_pair's_order": {"agree": 1, "disagree": 0}, "mean_difference": 0.011, "mean_absolute_difference_as_percent_of_the_mean_size": 13.3, "mean_absolute_difference_in_changes_between_members_as_percent_of_their_mean_size": 20.5}}}, {"quantity": "the change in the gap once the lattice is free, in eV", "methods_and_checks": ["Plane-wave PAW calculations in VASP 6.6.1 (our patched build) of ordered supercells with the undoped lattice, on r²SCAN's structures (with rVV10 in a layered host), with no spin–orbit coupling. Our own script unfolds their bands onto the host's. None of these functionals has the carriers' dynamical screening, which narrows a real doped crystal's gap, and only the hybrid has part of their exchange. The gap's narrowing by carriers missed our check: for Si in β-Ga₂O₃ and Zn in GaAs, HSE06 gave only about 12% of that inferred from measurements, and the meta-GGAs about 5%. For 11 isovalent dopants in tetrahedral hosts and In₂O₃, HSE06's change of gap, with the lattice free, always had the measured sign, and a median error of 0.02 eV, or 18% (15 to 34% in the meta-GGAs). It missed our check on the differences between one host's dopants. The array's shape matters. For 147 dopants in two shapes of cell, scaled to one concentration, r²SCAN's change of gap differed by a median of 0.012 eV (28% of it), and for one in ten by over 0.04 eV, or more than its own size. The edges are the host's own, at R and at Γ, and each is the mean of any states that the dopant splits, at one k-point of the cell. Its own states, a split-off one or another valley may lie further into the gap. To that is added the undoped host's change of gap, in r²SCAN, under the strain that would free the doped cell."], "members": [{"member": "3.7% of the Ti sites (6.2×10²⁰ cm⁻³)", "note": "Some starts went lower by distorting the host throughout the cell, and those forms weren't taken.", "r²SCAN": 0.022, "TASK": 0.022, "LAK": 0.023}, {"member": "6.25% of the Ti sites (1.0×10²¹ cm⁻³)", "note": "Some starts went lower by distorting the host throughout the cell, and those forms weren't taken.", "HSE06": 0.049, "r²SCAN": 0.041, "TASK": 0.043, "LAK": 0.043}, {"member": "12.5% of the Ti sites (2.1×10²¹ cm⁻³)", "note": "Some starts went lower by distorting the host throughout the cell, and those forms weren't taken.", "HSE06": 0.072, "r²SCAN": 0.057, "TASK": 0.06, "LAK": 0.06}], "agreement": {"margin": 0.01, "all methods": {"on_each_member's_sign": {"agree": 3, "disagree": 0}, "on_each_pair's_order": {"agree": 3, "disagree": 0}}, "TASK against r²SCAN": {"on_each_member's_sign": {"agree": 3, "disagree": 0}, "on_each_pair's_order": {"agree": 3, "disagree": 0}, "mean_difference": 0.00167, "mean_absolute_difference_as_percent_of_the_mean_size": 4.2, "mean_absolute_difference_in_changes_between_members_as_percent_of_their_mean_size": 8.6}, "LAK against r²SCAN": {"on_each_member's_sign": {"agree": 3, "disagree": 0}, "on_each_pair's_order": {"agree": 3, "disagree": 0}, "mean_difference": 0.002, "mean_absolute_difference_as_percent_of_the_mean_size": 5.0, "mean_absolute_difference_in_changes_between_members_as_percent_of_their_mean_size": 5.7}, "HSE06 against r²SCAN": {"on_each_member's_sign": {"agree": 2, "disagree": 0}, "on_each_pair's_order": {"agree": 1, "disagree": 0}, "mean_difference": 0.0115, "mean_absolute_difference_as_percent_of_the_mean_size": 23.5, "mean_absolute_difference_in_changes_between_members_as_percent_of_their_mean_size": 43.7}}}, {"quantity": "the lattice's mean linear strain over the dopants' density, in Å³", "methods_and_checks": ["r²SCAN in VASP 6.6.1 (our patched build): the stress of an ordered supercell, relaxed at the undoped lattice, over the host's stiffness. Against measured lattices, for 17 dopants in Si, Ge, diamond, GaAs, GaSb and two oxides, the median error in the strain over the dopants' density was 0.25 Å³, or 9%, with every sign right, which passed our check. In those oxides, Nb's in SrTiO₃ was 1% too large, and Sn's in In₂O₃ 37% too small. It has no layered host."], "members": [{"member": "3.7% of the Ti sites (6.2×10²⁰ cm⁻³)", "note": "Some starts went lower by distorting the host throughout the cell, and those forms weren't taken.", "r²SCAN": 3.09}, {"member": "6.25% of the Ti sites (1.0×10²¹ cm⁻³)", "note": "Some starts went lower by distorting the host throughout the cell, and those forms weren't taken.", "r²SCAN": 3.05}, {"member": "12.5% of the Ti sites (2.1×10²¹ cm⁻³)", "note": "Some starts went lower by distorting the host throughout the cell, and those forms weren't taken.", "r²SCAN": 3.19}]}]}